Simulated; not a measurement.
{"formula": "MgPdAgGa", "space_group": "F-43m", "property": "optical response and colour of a metal", "method": {"name": "r²SCAN", "program": "dft", "known_error": "In our tests on 21 metals, its reflectance near 633 nm missed the measured one by 4 percentage points in the median, but by 19 to 28 in copper, TiN and AuAl₂, and in an earlier test by 38 in VN."}, "notes": ["The spectrum is that of independent particles, without local fields or spin–orbit coupling. The free electrons' damping isn't calculated, but taken as 0.1 eV. The transitions between bands are smeared by 0.1 eV, and their lifetimes, which would smooth peaks and dips, are left out.", "A reflectance is a flat surface's at normal incidence, and the colour is that of its mirror reflection in daylight. They and ε are means over polarisations. The film is free-standing and has that mean ε, and the sunlight is AM1.5G. The sphere is far smaller than the wavelength, and a value for a range is a mean over photon energy. The dip is the lowest clear local minimum from 390 to 750 nm, and its place is only rough.", "r²SCAN puts the filled d bands of Ag too high, so any transitions from them begin too low, in a true metal by some tenths of an eV.", "The lowest plasmon is taken as the first energy at which ε₁ rises through zero with an ε₂ under 2, or under 5 if that zero is sharp. The strongest peak of energy loss can lie far higher."], "caution": "Some of these results are doubtful; see the notes after them.", "values": {"unscreened_plasma_energy_of_free_electrons_eV": 8.24, "lowest_plasmon_eV": 2.36, "interband_onset_eV": null, "width_of_clear_window_above_plasmon_eV": 0.02, "reflectance_percent": {"450 nm": 36, "550 nm": 70, "633 nm": 91, "650 nm": 92}, "permittivity_at_633_nm": {"ε1": -9.4, "ε2": 1.4}, "dip_in_reflectance": {"wavelength_nm": 510, "reflectance_percent": 9}, "interband_ε2": {"0.5 eV": 32, "0.75 eV": 9.5, "1 eV": 3.6, "1.25 eV": 2.0, "1.5 eV": 1.3, "2 eV": 0.52, "3 eV": 12, "5 eV": 4.5}, "plasmonic_quality_−ε1/ε2_at_633_nm": 6.5, "colour_CIELAB": {"L*": 83, "a*": 28, "b*": 32, "C*": 43}, "sunlight_absorbed_by_an_opaque_piece_percent": 22, "daylight_through_a_10_nm_film_percent": 79, "absorption_of_a_small_sphere_in_water_um2_per_um3": {"400 to 700 nm": 31, "700 to 1350 nm": 1.0}, "mean_interband_ε2_from_800_to_2500_nm": 7.7}, "structure": {"cell": {"a": 6.327}, "sites": [["Mg", "4a", 0, 0, 0], ["Pd", "4c", 0.25, 0.25, 0.25], ["Ag", "4d", 0.75, 0.75, 0.75], ["Ga", "4b", 0.5, 0.5, 0.5]], "relaxed_in": "r²SCAN", "starting_structure": "a calculated one from the Open Quantum Materials Database"}, "ground_state": {"method": "r²SCAN", "program": "dft", "energy_above_hull_meV_per_atom": 40, "magnetic_order": "none"}, "notes_on_the_results": {"notes": ["With the transitions between bands, the lowest plasmon lies at 2.36 eV, where the mean ε₁ rises through zero and ε₂, with the free electrons' part, is 1.4.", "Up to 8 eV, the mean ε₂ of the transitions between bands has local peaks of 13 at 3.2 eV and 5.2 at 6.8 eV. It is already over 1 at 0.3 eV, the lowest energy that is looked at, so no onset is given. But it falls under 1 higher up. Counting only energies below 5 eV, it stays there longest from 1.64 eV, and that stretch ends at 2.39 eV. It stays under 1 from the plasmon up to 2.39 eV, which is a clear window of 0.02 eV, less than the transitions are smeared by.", "Between 0.5 and 5 eV, a small sphere of it in water absorbs with its most prominent peak at 2.22 eV, where its cross-section for each volume is 216 μm² per μm³ and ε is −3.4 + 1.1i. The sphere's plasmon needs ε₁ near −3.5 and a small ε₂."]}, "run_times": {"this_property": ["r²SCAN single point with independent-particle optics (4 atoms, 1,024 k-points, 56 bands, k·p interpolation between the k-points): 24 s on 4 vCPUs (AMD EPYC)."]}}